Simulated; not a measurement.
{"formula": "TiRuZn4", "space_group": "F-43m", "property": "elastic stiffness", "method": {"name": "r²SCAN, from the stresses under strains of about 1% with the atoms relaxed, at 0 K", "program": "dft", "known_error": "In our tests of r²SCAN on semiconductors and insulators without moments, the bulk modulus was typically 6% from the measured one (167 crystals), and the shear modulus 4%, mostly too high (57). The strained cells have tetrahedra with Blöchl's correction."}, "notes": ["The constants are the independent ones, in Voigt's notation.", "The first three moduli are a polycrystal's, as Hill's means of Reuss's and Voigt's bounds, and they give the sound speeds and the Debye temperature. The hydrostatic bulk modulus is a single crystal's, in the limit of zero pressure. The minimum conductivity is Cahill's estimate of what vibrations alone would carry in the same solid fully disordered, at high temperature, and isn't the crystal's.", "An elastically stable crystal can still have unstable vibrations.", "The remaining notes are on the crystal's structure and ground state.", "In an intermetallic compound, boride, carbide or silicide of a transition metal, the gap in r²SCAN can be too wide as well as too narrow."], "structure": {"cell": {"a": 6.878}, "sites": [["Ti", "4a", 0, 0, 0], ["Ru", "4c", 0.25, 0.25, 0.25], ["Zn", "16e", 0.6248, 0.6248, 0.6248]], "relaxed_in": "r²SCAN", "starting_structure": "a calculated one from the Alexandria database"}, "values": {"bulk_modulus_GPa": 159, "shear_modulus_GPa": 92.8, "young_modulus_GPa": 233, "poisson_ratio": 0.26, "elastically_stable": true, "elastic_constants_GPa": {"C11": 307, "C12": 85.1, "C44": 82.4}, "density_g_per_cm3": 8.38, "hydrostatic_bulk_modulus_GPa": 159, "bulk_modulus_bounds_GPa": [159, 159], "shear_modulus_bounds_GPa": [91.8, 93.7], "universal_anisotropy_index": 0.11, "bulk_over_shear_modulus": 1.71, "young_moduli_along_x_y_z_GPa": [270, 270, 270], "linear_compressibilities_along_x_y_z_per_TPa": [2.1, 2.1, 2.1], "longitudinal_sound_speed_km_per_s": 5.81, "transverse_sound_speed_km_per_s": 3.33, "mean_sound_speed_km_per_s": 3.7, "debye_temperature_K": 462, "minimum_lattice_thermal_conductivity_W_per_m_K": 1.2}, "ground_state": {"method": "r²SCAN", "program": "dft", "energy_above_hull_meV_per_atom": 10, "magnetic_order": "none"}, "run_times": {"this_property": ["r²SCAN relaxation in a fixed cell for the elastic constants, 2 runs (6 atoms, 14×14×14 k-mesh, 4 steps): 12 to 27 s each on 16 vCPUs."]}}